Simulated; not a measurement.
{"formula": "BaB6", "space_group": "Pm-3m", "property": "relaxed structure and ground state", "method": {"name": "PBEsol", "program": "dft", "in_general": "The crystal is relaxed with density functional theory in a plane-wave PAW code, using PBEsol, a GGA functional, with spin. DFT starts from a learned potential's guess (PET-MAD or PET-OMat) where that lies near the starting structure, and from the starting structure too where the guess goes far. A few collinear magnetic orders are tried wherever a moment survives, and the relaxation keeps the starting symmetry unless such an order lowers it. All this is at 0 K, for perfectly ordered crystals, without zero-point energy, spin–orbit coupling, a Hubbard U or long-range dispersion forces."}, "structure": {"cell": {"a": 4.241}, "sites": [["Ba", "1a", 0, 0, 0], ["B", "6f", 0.2046, 0.5, 0.5]], "relaxed_in": "PBEsol", "starting_structure": "a measured one from the Crystallography Open Database", "before_relaxation": {"space_group": "Pm-3m", "cell": {"a": 4.268}, "sites": [["Ba", "1a", 0, 0, 0], ["B", "6f", 0.207, 0.5, 0.5]]}}, "values": {"volume_Å3_per_atom": 10.89, "density_g_per_cm3": 4.4, "formation_energy_eV_per_atom": -0.44, "band_gap_eV": 0.0, "magnetic_order": "none"}, "measured": ["Measured at an unlisted temperature: a = 4.268 Å (Comptes Rendus Hebdomadaires des Seances de l'Academie des Sciences 234, 2621, 1952; COD 1009052). The relaxed volume is 1.9% smaller. In the measured cell, the relaxed fractional coordinates put every atom within 0.01 Å of its measured place."], "notes_on_the_results": {"notes": ["Relaxed BaB₆: space group Pm-3m, 7 atoms in the primitive cell, 10.89 Å³ per atom, 4.40 g/cm³", "Neighbours: Ba has 24 B at 3.12 Å. B has 5 B (1 at 1.74 and 4 at 1.77 Å) and 4 Ba at 3.12 Å.", "Formation energy: −0.440 eV per atom, from bcc Ba (space group Im-3m) and α-rhombohedral B (space group R-3m).", "Magnetism: no moments survive from a start with parallel spins.", "Band gap (PBEsol): none, as the valence and conduction bands overlap, by at least 0.07 eV. The density of states at the Fermi level, averaged over about 0.1 eV, is 0.04 per eV per atom."]}, "run_times": {"this_calculation": ["PBEsol single point, 5 runs (7 atoms): from 2 s (500 k-points) to 3 s (256 k-points, light settings) on 4 vCPUs (Intel Xeon), summing to 14 s.", "PBEsol relaxation (7 atoms, 256 k-points, 5 steps): 5 s on 4 vCPUs (Intel Xeon).", "PBEsol single point with band energies, 4 runs (7 atoms, 9×9×9 k-mesh): from 2 s (bands at 27 k-points) to 6 s (bands at 342 k-points) on 4 vCPUs (Intel Xeon), summing to 16 s.", "Together these used 2.3 vCPU-minutes."]}}